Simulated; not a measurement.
{"formula": "Hf2Zr2Pd", "space_group": "C2/m", "property": "Bader charges", "method": {"name": "r²SCAN, with Bader's analysis of the density", "program": "our DFT code", "known_error": "In our tests on over 100 crystals, our DFT code's and VASP's mean charges of an element differed by 0.01 e in the median, and by about 0.3 e at most, in perchlorates, where our DFT code's match a calculation with all the electrons."}, "notes": ["A Bader charge is not an oxidation state: in a salt it's usually smaller, and in an alloy it also counts how the atoms share the space.", "Our own script averages the atoms' charges, and gives any maximum of the density on a bond between two like atoms of a non-metal or metalloid to those atoms.", "Electrons between the atoms, as in an electride, count as an atom's unless the density has a maximum there.", "The values leave out spin–orbit coupling."], "structure": {"cell": {"a": 11.154, "b": 3.337, "c": 7.87, "beta": 134.93}, "sites": [["Hf", "4i", 0.4125, 0, 0.6306], ["Zr", "4i", 0.2111, 0, 0.7985], ["Pd", "2a", 0, 0, 0]], "relaxed_in": "r²SCAN", "starting_structure": "a calculated one from the Alexandria database"}, "values": {"mean_charges_e": {"Hf": 0.25, "Zr": 0.6, "Pd": -1.71}, "mean_basin_volumes_Å3": {"Hf": 20.9, "Zr": 18.9, "Pd": 24.0}}, "ground_state": {"method": "r²SCAN", "program": "our DFT code", "energy_above_hull_meV_per_atom": 81, "magnetic_order": "none"}, "run_times": {"this_property": ["Our DFT code, r²SCAN single point with Bader charges (5 atoms, 900 k-points): 55 s on 4 vCPUs (Intel Xeon)."]}}